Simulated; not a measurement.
{"formula": "BaPd(IO3)4", "space_group": "P1", "property": "orbital make-up of the electronic states", "method": {"name": "r²SCAN, with Löwdin's projections of the states", "program": "our DFT code", "known_error": "In our tests on 61 crystals, our DFT code and VASP agreed within 0.05 eV on a centre and 1 point on a share nine times in ten, but another choice of orbitals often changes a share by 10 to 60% of itself, and typically moves a centre by 0.1 eV, or by 0.3 for an early metal's d and 0.7 for a metal's p."}, "notes": ["Our DFT code projects the states on free atoms' orbitals, made orthogonal by Löwdin's method, and our own script averages over energy, so counts and shares are approximate.", "A shell's centre is the mean energy of the middle 80% of its filled states, over all its element's atoms, and its marks are the means around their 10% and 90% points. Its count includes its share of the bonds, so a formally empty shell has one too.", "What a shell has below the lowest energy that is counted, as in the 2s bands of N, O and F, is left out, so its count can be short.", "Energies are from the valence-band top, and states are counted down to −12 eV, or −17 for Ba 5p. A shell may have gaps between its marks, so its centre is a mean and needn't be a level. Weight in a distant band can pull a mark far out, and the centre too.", "The shares of the highest filled and the lowest empty state are means over any states that are degenerate with them. Those within 0.3 eV can differ, since a flatter band nearby can outweigh that state.", "The rest of the states lies in shells that aren't named, such as most elements' outer s, or in no orbital, as between the atoms. Most metals' empty p shells aren't projected on, so their neighbours' counts and shares take in part of that weight.", "The empty d shell of Ba is projected on for the shares, and not for the counts.", "The d shell of Ba is wide enough to take in part of the neighbours' states, so its weight in the filled states can be too high.", "These states are calculated without spin–orbit coupling, which would split Ba 5p and I 5p.", "The remaining notes are on the crystal's structure and ground state.", "In our tests on compounds of Rh, Ir, Pd, Pt or Au with oxygen or a halogen, the gap in r²SCAN was typically 30 to 50% narrower than HSE06's, which may itself be too wide."], "values": {"filled_shells": {"Ba 5p": {"electrons_per_atom": 5.9, "centre_eV": -10.81, "lower_mark_eV": -11.5, "upper_mark_eV": -9.8}, "Pd 4d": {"electrons_per_atom": 8.5, "centre_eV": -1.2, "lower_mark_eV": -4.9, "upper_mark_eV": -0.1}, "I 5p": {"electrons_per_atom": 2.2, "centre_eV": -5.66, "lower_mark_eV": -7.2, "upper_mark_eV": -2.6}, "O 2p": {"electrons_per_atom": 4.9, "centre_eV": -3.04, "lower_mark_eV": -6.2, "upper_mark_eV": -1.3}}, "shares_within_0.3_eV_of_the_valence_band_top_percent": {"Pd 4d": 64, "O 2p": 29, "I 5p": 1, "the rest": 6}, "shares_within_0.3_eV_of_the_conduction_band_bottom_percent": {"Pd 4d": 42, "O 2p": 31, "I 5p": 15, "Ba 5d": 1, "the rest": 11}, "shares_of_the_highest_filled_state_percent": {"Pd 4d": 59, "O 2p": 35, "I 5p": 1, "the rest": 5}, "shares_of_the_lowest_empty_state_percent": {"Pd 4d": 41, "O 2p": 30, "I 5p": 16, "the rest": 12}}, "structure": {"cell": {"a": 5.835, "b": 7.374, "c": 8.109, "alpha": 105.35, "beta": 94.36, "gamma": 112.66}, "sites": [["Ba", "1a", 0.0008, 0.0003, 0.0003], ["Pd", "1a", 0.2191, 0.9977, 0.4747], ["I", "1a", 0.3011, 0.6928, 0.6898], ["I", "1a", 0.3075, 0.6432, 0.1739], ["I", "1a", 0.6111, 0.3441, 0.848], ["I", "1a", 0.6823, 0.308, 0.3425], ["O", "1a", 0.0326, 0.3955, 0.0943], ["O", "1a", 0.0801, 0.7809, 0.5928], ["O", "1a", 0.111, 0.7894, 0.2356], ["O", "1a", 0.1692, 0.697, 0.8862], ["O", "1a", 0.2919, 0.2109, 0.7066], ["O", "1a", 0.3401, 0.2131, 0.3528], ["O", "1a", 0.424, 0.6436, 0.3865], ["O", "1a", 0.483, 0.3109, 0.0417], ["O", "1a", 0.5765, 0.9396, 0.774], ["O", "1a", 0.6306, 0.6018, 0.8781], ["O", "1a", 0.688, 0.0639, 0.2283], ["O", "1a", 0.8121, 0.3393, 0.5637]], "relaxed_in": "r²SCAN", "starting_structure": "a measured one from the Crystallography Open Database"}, "ground_state": {"method": "r²SCAN", "program": "our DFT code", "energy_above_hull_meV_per_atom": 0, "magnetic_order": "none"}, "notes_on_the_results": {"notes": ["The highest energy at which Ba 5p holds most of the states is −10.35 eV, and the next band begins 3.20 eV above that."]}, "run_times": {"this_property": ["Our DFT code, r²SCAN single point with density of states, 2 runs (18 atoms, 80 k-points, 792-point k-mesh for the density of states): 2.1 to 2.5 min each on 16 vCPUs (AMD EPYC).", "Of these, the runs added for the analysis of the shells (methods run: r²SCAN) used 40 vCPU-minutes.", "Of these, the runs added for the analysis of the band edges (methods run: r²SCAN) used 34 vCPU-minutes.", "A calculation may also rest on runs that weren't added for it."]}}